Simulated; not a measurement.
{"formula": "Rb2MnZrSe4", "space_group": "Fddd", "property": "relaxed structure and formation energy", "method": {"name": "r²SCAN+rVV10", "program": "dft"}, "notes": ["A learned potential took the relaxation's first steps, and DFT finished it. No distortion of lower symmetry was looked for, except any that an order of spins or orbitals brings, so the crystal may be unstable against one.", "The hull is built from a list of measured and predicted phases of these elements, in the same method. Most of those were relaxed by a learned potential and then loosely by DFT, which in a few left the potential's cell as it was.", "In our tests the cohesive energies of 22 transition metals missed by 0.4 eV per atom on average, and a compound carries its elements' errors in proportion.", "The formation energy is relative to bcc Rb, antiferromagnetic δ-Mn (lower in r²SCAN+rVV10 than its usual form), ω-Zr (lower in r²SCAN+rVV10 than its usual form) and trigonal Se.", "Our list of phases has no other structure of this formula, so none was compared.", "Its gap is called direct or indirect in the zone of the magnetic cell, which is twice as large as the crystal's primitive cell and folds its bands.", "Without a U, the gap in r²SCAN+rVV10 of a compound with moments on an open d shell can be several times too narrow.", "r²SCAN+rVV10 can choose the wrong magnetic order, or give one to a crystal that really has none."], "values": {"formation_energy_eV_per_atom": -1.361, "energy_above_hull_meV_per_atom": 78, "cohesive_energy_eV_per_atom": 4.1, "band_gap_eV": 1.64, "gap_is_direct": false, "least_direct_gap_eV": 1.91, "density_g_per_cm3": 3.95, "volume_Å3_per_atom": 33.3, "magnetic_order": "antiferromagnetic", "kind_of_order_is_decided_in_this_method": true, "net_moment_μB_per_formula_unit": 0.0, "dimensions_of_bonding": 3, "is_polar": false, "nearest_neighbours_Å": {"Zr–Se": 2.52, "Mn–Se": 2.54, "Rb–Se": 3.69}, "neighbours": {"Rb": "8 Se at 3.69 to 3.75 Å", "Mn": "4 Se at 2.54 Å and 2 Zr at 3.12 Å [MnSe₄ tetrahedron, angles 104 to 114°]", "Zr": "4 Se at 2.52 Å and 2 Mn at 3.12 Å [ZrSe₄ tetrahedron, angles 104 to 114°]", "Se": "1 Zr at 2.52 Å, 1 Mn at 2.54 Å (Zr–Se–Mn 76°) and 4 Rb at 3.69 to 3.75 Å"}, "lowest_mixture_of_other_formulas": [{"formula": "Rb2ZrSe3", "space_group": "Cmcm", "share_of_atoms": 0.5, "formation_energy_eV_per_atom": -1.586, "structure_is_by_analogy": true}, {"formula": "Rb2Mn3Se4", "space_group": "Ibam", "share_of_atoms": 0.375, "formation_energy_eV_per_atom": -1.199, "structure_is_from": "the Materials Project"}, {"formula": "ZrSe2", "space_group": "P-3m1", "share_of_atoms": 0.125, "formation_energy_eV_per_atom": -1.57, "structure_is_from": "the Materials Project"}], "energy_above_that_mixture_meV_per_atom": 78}, "structure": {"origin_choice": 2, "cell": {"a": 6.235, "b": 13.917, "c": 24.559}, "sites": [["Rb", "16g", 0.125, 0.125, 0.4458], ["Mn", "8a", 0.125, 0.125, 0.125], ["Zr", "8b", 0.125, 0.125, 0.625], ["Se", "32h", 0.1267, 0.2715, 0.3189]], "relaxed_in": "r²SCAN+rVV10", "before_relaxation": {"source": "a calculated one from the Alexandria database", "space_group": "Fddd", "origin_choice": 2, "cell": {"a": 6.263, "b": 14.447, "c": 25.286}, "sites": [["Rb", "16g", 0.125, 0.125, 0.4457], ["Mn", "8a", 0.125, 0.125, 0.125], ["Zr", "8b", 0.125, 0.125, 0.625], ["Se", "32h", 0.1241, 0.2747, 0.3202]]}}, "notes_on_the_results": {"notes": ["Through its 4 Se, Mn shares edges with 2 Zr. Through its 4 Se, Zr shares edges with 2 Mn. That count leaves out Rb."], "on_the_method": {"known_error": "On compounds with a large volume per atom in our tests, it missed measured formation enthalpies by 0.06 eV per atom and volumes by 1.7% on average. Its competing phases and elements may have used any of our builds. Put on one zero, their energies agreed within 0.13 meV per atom in nine of ten, but about one magnetic run in fifty ended in another state."}}, "run_times": {"relaxation_and_ground_state": ["The learned potential PET-OMat, first guess at the structure, which DFT may not use (16 atoms): 8 s on 4 vCPUs (AMD EPYC).", "r²SCAN+rVV10 single point, 5 runs (16 atoms, spin-polarised): from 10 s (15 k-points, light settings) to 27 s (20 k-points) on 4 vCPUs, summing to 84 s.", "r²SCAN+rVV10 single point, 5 runs (spin-polarised): from 14 s (32 atoms, 10 k-points, light settings) to 70 s (32 atoms, 40 k-points) on 16 vCPUs (Intel Xeon), summing to 3.5 min.", "r²SCAN+rVV10 relaxation (16 atoms, 20 k-points, spin-polarised, 6 steps): 20 s on 16 vCPUs (Intel Xeon).", "r²SCAN+rVV10 single point with band energies, 2 runs (32 atoms, 40 k-points, spin-polarised): 98 s (bands at 40 k-points) and 3.4 min (bands at 85 k-points) on 16 vCPUs (Intel Xeon).", "Together these used 2.5 vCPU-hours."]}}